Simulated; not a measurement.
{"formula": "Ti3Nb2Rh", "space_group": "Cmmm", "property": "plasma frequency and Fermi velocity", "method": {"name": "r²SCAN", "program": "The DFT code and BoltzTraP2 26.3.1", "known_error": "In our tests on 28 metals, its plasma frequencies missed the measured ones by 13% in the median and were mostly too high, most of all in the magnets Fe and FeSn, at 1.7 and 2.6 times the measured."}, "notes": ["BoltzTraP2 interpolated the bands from 3381 irreducible k-points. The sums over the Fermi surface are at 300 K, without spin–orbit coupling. The plasma frequency is Drude's, unscreened. All electrons are taken to have one mean free path λ, which isn't calculated. Correlations that make electrons heavier are left out."], "values": {"plasma_frequency_eV": 3.98, "rms_fermi_velocity_1e5_m_per_s": 3.07, "resistivity_times_mean_free_path_1e-16_ohm_m2": 10.3, "lowest_plasma_frequency_eV": 3.78, "highest_plasma_frequency_eV": 4.09, "resistivity_times_mean_free_path_along_best_axis_1e-16_ohm_m2": 9.57, "resistivity_times_mean_free_path_along_worst_axis_1e-16_ohm_m2": 11.1}, "structure": {"cell": {"a": 4.422, "b": 13.387, "c": 6.625}, "sites": [["Ti", "4k", 0, 0, 0.268], ["Ti", "8n", 0, 0.33, 0.2663], ["Nb", "2b", 0.5, 0, 0], ["Nb", "2c", 0.5, 0, 0.5], ["Nb", "4i", 0, 0.1663, 0], ["Rh", "4j", 0, 0.1688, 0.5]], "relaxed_in": "r²SCAN", "starting_structure": "a calculated one from the Alexandria database"}, "ground_state": {"method": "r²SCAN", "program": "dft", "energy_above_hull_meV_per_atom": 57, "magnetic_order": "none"}, "notes_on_the_results": {"notes": ["The plasma frequency is 4.09 eV along a, 4.06 along b and 3.78 along c, with a root mean square of 3.98. On their own k-mesh, these sums have 1.05 states per eV and atom at the Fermi level.", "The resistivity times λ is 9.57 × 10⁻¹⁶ Ω m² along a, 10.4 along b and 11.1 along c, with a harmonic mean of 10.3."]}, "run_times": {"this_property": ["r²SCAN single point with band energies, 12 runs (12 atoms, 216 k-points): from 10 s (bands at 83 k-points) to 42 s (bands at 1,127 k-points) on 16 vCPUs (AMD EPYC), summing to 4.7 min.", "BoltzTraP2, band interpolation and Boltzmann transport, 4 runs (12 atoms, 12 bands): from 5 s (83 irreducible k-points) to 10 s (1,222 irreducible k-points) on 4 vCPUs (AMD EPYC), summing to 26 s.", "BoltzTraP2, band interpolation and Boltzmann transport (12 atoms, 12 bands, 3,381 irreducible k-points): 62 s on 32 vCPUs (AMD EPYC).", "Together these used 1.8 vCPU-hours."]}}